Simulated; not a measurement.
{"formula": "Ni2Sn5", "space_group": "C2/c", "property": "optical response and colour of a metal", "method": {"name": "r²SCAN", "program": "dft", "known_error": "In our tests on 21 metals, its reflectance near 633 nm missed the measured one by 4 percentage points in the median, but by 19 to 28 in copper, TiN and AuAl₂, and in an earlier test by 38 in VN."}, "notes": ["The spectrum is that of independent particles, without local fields or spin–orbit coupling. The free electrons' damping isn't calculated, but taken as 0.1 eV. The transitions between bands are smeared by 0.1 eV, and their lifetimes, which would smooth peaks and dips, are left out.", "A reflectance is a flat surface's at normal incidence, and the colour is that of its mirror reflection in daylight. They and ε are means over polarisations. The film is free-standing and has that mean ε, and the sunlight is AM1.5G. The sphere is far smaller than the wavelength, and a value for a range is a mean over photon energy. The dip is the lowest clear local minimum from 390 to 750 nm, and its place is only rough.", "The lowest plasmon is taken as the first energy at which ε₁ rises through zero with an ε₂ under 2, or under 5 if that zero is sharp. The strongest peak of energy loss can lie far higher. Over 8 eV ε₁ often grazes zero, so the plasmon can be many eV wide, and another zero could have counted. Its energy hasn't been tested against measurement.", "The remaining notes are on the crystal's structure and ground state.", "r²SCAN puts grey tin, the reference for Sn, about 0.1 eV per atom too far below white tin, the metal (against the real difference in Mehl et al., arXiv:2010.07168). So a metal's formation energy can be about 0.1 eV too high for each Sn atom, as our fit to measured intermetallics also finds, with a wide scatter. That changes its energy above the hull only where elemental Sn is a competing phase."], "structure": {"cell": {"a": 14.193, "b": 6.568, "c": 6.394, "beta": 103.98}, "sites": [["Ni", "8f", 0.1145, 0.2348, 0.0979], ["Sn", "4e", 0, 0.9432, 0.25], ["Sn", "8f", 0.0904, 0.3924, 0.4562], ["Sn", "8f", 0.2108, 0.1056, 0.7888]], "relaxed_in": "r²SCAN", "starting_structure": "a calculated one from the Alexandria database"}, "values": {"unscreened_plasma_energy_of_free_electrons_eV": 4.77, "least_unscreened_plasma_energy_over_polarisations_eV": 4.0, "polarisation_of_plasmon_and_onset": "in the direction in which the crystal conducts best", "lowest_plasmon_eV": 14.47, "interband_onset_eV": null, "reflectance_percent": {"450 nm": 65, "550 nm": 67, "633 nm": 70, "650 nm": 70}, "permittivity_at_633_nm": {"ε1": -14, "ε2": 35}, "dip_in_reflectance": {"wavelength_nm": 460, "reflectance_percent": 65}, "interband_ε2": {"0.5 eV": 98, "0.75 eV": 74, "1 eV": 63, "1.25 eV": 51, "1.5 eV": 44, "2 eV": 33, "3 eV": 21, "5 eV": 5.5}, "plasmonic_quality_−ε1/ε2_at_633_nm": 0.39, "colour_CIELAB": {"L*": 86, "a*": 1, "b*": 2, "C*": 2}, "sunlight_absorbed_by_an_opaque_piece_percent": 30, "daylight_through_a_10_nm_film_percent": 13, "width_of_hyperbolic_range_eV": 0.0, "absorption_of_a_small_sphere_in_water_um2_per_um3": {"400 to 700 nm": 9.2, "700 to 1350 nm": 2.8}, "mean_interband_ε2_from_800_to_2500_nm": 63}, "ground_state": {"method": "r²SCAN", "program": "dft", "energy_above_hull_meV_per_atom": 138, "magnetic_order": "none"}, "notes_on_the_results": {"notes": ["The free electrons' plasma energy is 4.77 eV (5.8 nearly perpendicular to the bc plane, 4.4 at 5° from c and 4.0 along b). The plasmon is given for light polarised in the direction in which the crystal conducts best. With the transitions between bands, the lowest plasmon lies at 14.47 eV, where that polarisation's ε₁ rises through zero and ε₂, with the free electrons' part, is 0.34.", "For light polarised in the direction in which the crystal conducts best, the ε₂ of the transitions between bands is already over 1 at 0.3 eV, the lowest energy that is looked at, so no onset is given. A clear window, in which it stays under 1 just above the plasmon, is looked for only where the plasmon lies under 5 eV.", "At 633 nm, depending on the polarisation, the reflectance runs from 67 to 73%, a contrast of 6 points.", "The absorption of a small sphere of it in water has no strong, clear peak between 0.5 and 5 eV, but rises to 60 μm² per μm³ by 5 eV. The sphere's plasmon needs ε₁ near −3.5 and a small ε₂.", "From 1.31 eV to 1.76 eV, ε₁ is negative for one polarisation and positive for another, and that is the widest of several such stretches. But to count as hyperbolic it has to be larger in size than ε₂ in both, and no such range is 0.05 eV wide. Within that stretch it comes nearest at 1.64 eV, where ε is −23 + 42i at 32° from a and 2.3 + 44i along b."]}, "run_times": {"this_property": ["r²SCAN single point with independent-particle optics (14 atoms, 224 k-points, 211 bands, k·p interpolation between the k-points): 91 s on 16 vCPUs (Intel Xeon)."]}}